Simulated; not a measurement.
{"material": "amorphous SiO₂/largely crystalline HfO₂ with an oxide layer of 50% Pa and 50% Ti, at 3.6×10¹⁴ cations/cm²", "family": "thinner and thicker dipole layers between amorphous silica and largely crystalline hafnia", "design": {"dopant": "Pa", "codopant": "Ti", "share": 50, "cations": 4}, "added_cations_1e14_per_cm2": {"Pa": 1.81, "Ti": 1.81}, "method": "Learned potentials made this structure. NEP89 quenched the two films, and PET-MAD relaxed them, and then, with every mass set to 25 u, melted the middle of the stack at 5000 K, held it at 3200 K for 4.5 ps, cooled it to 1400 K in 9 ps and then to 100 K, and relaxed it. r²SCAN at 500 eV (PAW, Γ point, dipole correction) then relaxed it for up to 12 steps, towards 0.12 eV/Å. Atoms tagged 0 stayed where the potentials put them, and those tagged 2 moved as one body. The undoped stacks' and crystalline oxides' values were calculated beforehand in the DFT code, with the same PAW files. A threshold shift is the vacuum step of a blank, which is the same stack with a layer of HfO₂, less this stack's. The blank's layer has as many cations as this one. What HSE06 adds to the blank is taken from a blank with eight. No cell was tested for whether bonds still join the silica to the hafnia.", "check_against_measurements": "At this dose the method failed its check. With La, Al and Y, mean shifts from the blank were 0.165 V off, where predicting no shift gives 0.166, though the three came out in the measured order. From the stack with no layer, which wasn't the check's zero, they were 0.05 V off. The measured values were interpolated or scaled from other doses, and the other elements and quantities are unchecked at this one. No measured shift was compared for Pa. Measured with Ti alone, in other stacks: about +0.25 V for 1 nm of its oxide (Maeng et al., Applied Physics Letters 96, 082905, 2010).", "limits": "There is no silicon channel, gate metal or fixed charge, and the layer was put at the interface by hand. The potentials have no explicit long-range electrostatics. PET-MAD's energies favour large dipoles more than r²SCAN's do, so it probably exaggerates differences between layers. The slab's free faces can set its gap. The melt's height is fixed by an assumed volume for each oxide, which the added thickness mostly repeats.", "note": "This is one small glass. Its step scatters from glass to glass by 0.6 to 1.2 V, depending on the layer, so only the mean of many is a prediction. A state's shares are as the DFT code divides it among the atoms, and another division would give other shares.", "zero_of_the_shifts": "The blank only adds HfO₂ to HfO₂, which should shift nothing, yet its vacuum step lies 0.21 ± 0.05 V from that of the stack with no layer, for an unknown cause. So the zero of these shifts is unsure by about that much, and those from the blank were mostly more negative than the measured ones. This layer's mean shift is negative from the blank and positive from the stack with no layer, so the calculation doesn't show which way it moves a threshold.", "threshold_shift_of_all_cells_V": {"mean": -0.113, "standard_error": 0.058, "cells": 128, "mean_from_the_stack_with_no_layer": 0.1}, "r2SCAN": {"vacuum_step_hafnia_less_silica_eV": -2.164, "slab_gap_eV": 2.713, "highest_filled_state_shares": {"O": 0.95, "Si": 0.02, "Hf": 0.02, "Pa": 0.0, "Ti": 0.0}, "lowest_empty_state_shares": {"O": 0.1, "Si": 0.0, "Hf": 0.01, "Pa": 0.88, "Ti": 0.01}, "threshold_shift_V": 0.753, "largest_force_left_eV_per_angstrom": 0.091, "dopants": {"Pa": {"effective_coordination_number": 5.4, "oxygen_bond_angstrom": 2.175, "share_of_its_oxygens_on_Si": 0.33, "share_of_its_oxygens_on_Hf": 0.58}, "Ti": {"effective_coordination_number": 3.47, "oxygen_bond_angstrom": 1.823, "share_of_its_oxygens_on_Si": 0.12, "share_of_its_oxygens_on_Hf": 0.62}}, "Si_O_Si_bridges": 43, "oxygens_on_one_Si": 10, "O_O_bonds": 0}, "structure_from_the_learned_potentials": {"cell_angstrom": [10.5, 10.5, 28.0], "elements": "O Si O Si O O Si Si O Si O Si O O O O Si O O O O Si Si O O O Si O O O O O Si O O O O Si O O O O Si O O Si Si Si O O O Si O O Si O O O O O O Si Si O O O O O Si Si Si Si O Hf O O Hf O O O Hf Hf O O O Hf O Hf O Hf O O Hf O O O O Hf O O O O O Hf Hf O O Hf Hf O O Hf Hf O Hf O O Hf O O O O O O O O Hf O Hf O Hf O O O O O O Hf O O O Hf Hf Hf O O O Pa Ti O Ti O O Pa O O O", "tags": "0011100001111100010101111001100101010111011010111111001101100000000000111122222221121211112122221211111121212222222221211112222111221212111121111111111111111", "positions_angstrom": [[10.264, 2.8, 5.362], [2.263, 7.018, 6.906], [6.802, 4.143, 15.188], [9.242, 10.141, 10.809], [4.164, 6.48, 10.339], [3.798, 2.827, 8.151], [10.419, 5.594, 7.402], [8.931, 3.667, 5.871], [3.517, 6.931, 5.903], [5.104, 6.48, 12.92], [5.317, 1.562, 9.976], [3.837, 2.239, 9.682], [8.049, 4.264, 11.56], [5.56, 9.468, 10.653], [2.628, 7.058, 8.487], [5.298, 7.05, 7.727], [6.586, 6.3, 8.319], [2.931, 1.166, 14.469], [7.691, 7.498, 8.384], [8.752, 6.53, 10.591], [1.378, 5.684, 6.723], [2.054, 1.412, 15.777], [5.334, 9.263, 12.24], [9.13, 2.57, 9.872], [0.258, 0.328, 10.635], [4.754, 1.205, 6.21], [3.985, 2.627, 6.547], [7.798, 0.165, 10.114], [4.513, 0.059, 12.741], [5.816, 10.239, 8.18], [1.142, 0.468, 5.992], [5.5, 6.539, 14.505], [9.658, 3.0, 8.432], [4.457, 7.926, 12.551], [2.437, 2.69, 5.998], [2.5, 5.379, 17.175], [10.167, 6.987, 8.178], [7.468, 5.642, 11.036], [3.55, 3.629, 10.567], [9.316, 9.949, 12.454], [7.506, 3.908, 5.084], [2.285, 8.839, 10.416], [6.179, 0.157, 9.73], [3.308, 9.922, 7.302], [10.289, 2.834, 12.334], [5.055, 7.336, 6.14], [1.611, 10.301, 9.876], [9.05, 7.443, 9.279], [6.533, 5.516, 9.724], [8.093, 1.778, 12.271], [9.505, 8.81, 9.936], [3.409, 5.184, 11.076], [1.452, 8.335, 6.398], [1.031, 9.946, 8.399], [2.711, 7.276, 10.066], [2.712, 1.04, 9.913], [5.306, 8.948, 5.916], [1.956, 6.009, 10.889], [6.514, 6.262, 12.168], [5.923, 6.235, 5.274], [10.247, 4.506, 8.584], [1.723, 9.815, 6.977], [6.281, 4.722, 5.846], [6.855, 5.044, 7.335], [4.933, 3.802, 5.918], [8.547, 2.899, 7.254], [9.44, 5.187, 6.181], [0.447, 2.175, 7.847], [0.943, 2.064, 6.277], [4.836, 10.209, 6.875], [4.423, 0.559, 14.268], [8.917, 2.919, 11.464], [2.761, 2.429, 16.856], [0.624, 9.095, 17.151], [0.572, 6.44, 22.852], [0.566, 8.881, 22.914], [9.321, 2.493, 22.491], [2.317, 6.489, 20.893], [4.067, 6.438, 22.851], [2.318, 1.241, 20.909], [2.317, 7.735, 22.483], [4.191, 4.053, 17.398], [5.557, 1.596, 14.639], [9.318, 9.214, 21.1], [8.829, 2.827, 14.916], [5.82, 2.493, 22.491], [2.593, 8.108, 17.584], [5.578, 1.411, 18.786], [4.431, 9.713, 15.222], [10.052, 3.393, 16.417], [5.815, 6.493, 20.893], [6.712, 9.046, 13.058], [0.57, 5.076, 21.375], [2.318, 3.959, 21.094], [7.569, 8.881, 22.916], [0.569, 3.638, 22.91], [6.208, 0.46, 17.102], [9.318, 7.737, 22.484], [7.51, 5.183, 19.307], [4.104, 5.553, 19.164], [9.284, 9.951, 17.561], [0.85, 4.428, 15.27], [5.877, 2.942, 17.415], [9.275, 6.099, 18.679], [4.068, 10.328, 21.392], [7.476, 0.26, 19.303], [9.321, 6.489, 20.897], [9.542, 1.453, 13.629], [7.57, 10.329, 21.394], [5.82, 3.964, 21.096], [7.57, 1.196, 22.868], [2.319, 2.491, 22.492], [0.568, 10.328, 21.392], [9.322, 3.959, 21.092], [7.572, 5.075, 21.373], [0.572, 1.194, 22.868], [4.067, 8.88, 22.912], [9.444, 1.095, 18.756], [4.07, 1.194, 22.867], [5.619, 5.814, 17.018], [5.417, 8.342, 18.078], [8.209, 0.309, 14.896], [0.453, 2.401, 18.182], [5.82, 9.218, 21.104], [7.572, 3.638, 22.906], [5.819, 1.245, 20.909], [5.818, 7.736, 22.483], [0.568, 5.212, 19.284], [7.297, 9.341, 17.618], [7.844, 7.61, 18.611], [4.068, 5.075, 21.375], [2.318, 9.214, 21.101], [7.033, 8.252, 15.962], [9.319, 1.24, 20.911], [0.26, 7.518, 18.341], [7.567, 6.441, 22.846], [4.01, 0.19, 19.174], [2.313, 1.385, 18.694], [1.962, 0.164, 16.876], [8.507, 2.209, 17.398], [4.068, 3.636, 22.908], [7.045, 2.132, 15.81], [2.087, 6.501, 18.757], [6.042, 6.547, 18.844], [2.856, 7.056, 15.003], [0.541, 1.696, 15.298], [0.71, 0.01, 19.233], [4.345, 7.897, 16.159], [7.045, 5.806, 15.434], [9.077, 5.117, 16.975], [2.425, 5.245, 15.269], [3.854, 4.246, 15.392], [3.9, 2.734, 19.012], [8.433, 8.736, 14.267], [8.329, 6.593, 14.368], [3.994, 5.297, 12.616], [10.323, 8.678, 15.423]]}, "structure_after_r2SCAN": {"cell_angstrom": [10.5, 10.5, 28.0], "elements": "O Si O Si O O Si Si O Si O Si O O O O Si O O O O Si Si O O O Si O O O O O Si O O O O Si O O O O Si O O Si Si Si O O O Si O O Si O O O O O O Si Si O O O O O Si Si Si Si O Hf O O Hf O O O Hf Hf O O O Hf O Hf O Hf O O Hf O O O O Hf O O O O O Hf Hf O O Hf Hf O O Hf Hf O Hf O O Hf O O O O O O O O Hf O Hf O Hf O O O O O O Hf O O O Hf Hf Hf O O O Pa Ti O Ti O O Pa O O O", "tags": "0011100001111100010101111001100101010111011010111111001101100000000000111122222221121211112122221211111121212222222221211112222111221212111121111111111111111", "positions_angstrom": [[10.264, 2.8, 5.362], [2.263, 7.018, 6.906], [6.456, 4.287, 15.236], [9.217, 10.161, 10.766], [4.164, 6.488, 10.309], [3.798, 2.827, 8.151], [10.419, 5.594, 7.402], [8.931, 3.667, 5.871], [3.517, 6.931, 5.903], [5.04, 6.523, 12.88], [5.308, 1.585, 9.971], [3.823, 2.242, 9.676], [8.017, 4.33, 11.597], [5.501, 9.515, 10.64], [2.628, 7.058, 8.487], [5.298, 7.05, 7.727], [6.586, 6.3, 8.319], [2.584, 1.133, 14.436], [7.691, 7.498, 8.384], [8.738, 6.557, 10.595], [1.378, 5.684, 6.723], [1.695, 1.498, 15.713], [5.164, 9.308, 12.199], [9.088, 2.597, 9.872], [0.242, 0.322, 10.633], [4.754, 1.205, 6.21], [3.985, 2.627, 6.547], [7.777, 0.184, 10.08], [4.242, 0.05, 12.682], [5.816, 10.239, 8.18], [1.142, 0.468, 5.992], [5.306, 6.657, 14.489], [9.658, 3.0, 8.432], [4.329, 7.939, 12.485], [2.437, 2.69, 5.998], [2.003, 5.463, 17.091], [10.167, 6.987, 8.178], [7.439, 5.696, 11.047], [3.527, 3.63, 10.55], [9.176, 10.003, 12.421], [7.506, 3.908, 5.084], [2.278, 8.838, 10.416], [6.158, 0.184, 9.717], [3.308, 9.922, 7.302], [10.121, 2.767, 12.379], [5.055, 7.336, 6.14], [1.604, 10.3, 9.876], [9.049, 7.45, 9.268], [6.526, 5.528, 9.73], [7.859, 1.847, 12.208], [9.488, 8.82, 9.925], [3.413, 5.187, 11.04], [1.452, 8.335, 6.398], [1.031, 9.946, 8.399], [2.705, 7.276, 10.06], [2.704, 1.038, 9.907], [5.306, 8.948, 5.916], [1.955, 6.008, 10.884], [6.478, 6.37, 12.156], [5.923, 6.235, 5.274], [10.247, 4.506, 8.584], [1.723, 9.815, 6.977], [6.281, 4.722, 5.846], [6.855, 5.044, 7.335], [4.933, 3.802, 5.918], [8.547, 2.899, 7.254], [9.44, 5.187, 6.181], [0.447, 2.175, 7.847], [0.943, 2.064, 6.277], [4.836, 10.209, 6.875], [4.09, 0.546, 14.21], [8.798, 2.942, 11.447], [2.375, 2.542, 16.773], [0.26, 9.23, 17.147], [0.074, 6.612, 22.773], [0.068, 9.053, 22.834], [8.823, 2.665, 22.412], [1.819, 6.661, 20.814], [3.569, 6.61, 22.771], [1.82, 1.413, 20.83], [1.819, 7.907, 22.403], [3.733, 4.193, 17.334], [5.197, 1.632, 14.56], [8.82, 9.386, 21.021], [8.402, 2.801, 14.888], [5.322, 2.665, 22.412], [2.146, 8.149, 17.446], [5.118, 1.5, 18.697], [4.155, 9.698, 15.157], [9.588, 3.49, 16.341], [5.317, 6.665, 20.813], [6.521, 9.134, 13.061], [0.073, 5.248, 21.296], [1.82, 4.131, 21.015], [7.071, 9.054, 22.836], [0.071, 3.81, 22.831], [5.826, 0.594, 17.007], [8.82, 7.909, 22.404], [7.019, 5.373, 19.219], [3.604, 5.728, 19.102], [8.883, 10.118, 17.485], [0.286, 4.581, 15.188], [5.39, 3.052, 17.355], [8.787, 6.309, 18.627], [3.57, 10.5, 21.312], [7.003, 0.374, 19.215], [8.823, 6.661, 20.817], [9.211, 1.442, 13.606], [7.072, 10.501, 21.314], [5.322, 4.136, 21.017], [7.072, 1.368, 22.789], [1.821, 2.663, 22.412], [0.07, 10.5, 21.313], [8.824, 4.131, 21.013], [7.074, 5.248, 21.294], [0.074, 1.366, 22.789], [3.569, 9.052, 22.832], [8.969, 1.24, 18.687], [3.572, 1.366, 22.788], [5.107, 5.937, 16.99], [5.003, 8.468, 17.816], [8.005, 0.168, 14.862], [-0.0, 2.532, 18.067], [5.322, 9.39, 21.025], [7.074, 3.81, 22.827], [5.321, 1.417, 20.83], [5.32, 7.908, 22.403], [0.05, 5.358, 19.187], [6.925, 9.462, 17.446], [7.363, 7.832, 18.646], [3.57, 5.247, 21.296], [1.82, 9.386, 21.021], [6.977, 8.154, 15.939], [8.822, 1.412, 20.831], [-0.2, 7.694, 18.353], [7.069, 6.613, 22.767], [3.538, 0.327, 19.099], [1.859, 1.554, 18.63], [1.569, 0.294, 16.847], [8.023, 2.413, 17.391], [3.57, 3.808, 22.828], [6.575, 2.305, 15.784], [1.615, 6.613, 18.668], [5.561, 6.74, 18.775], [2.444, 7.068, 14.836], [0.191, 1.839, 15.247], [0.25, 0.181, 19.177], [3.955, 7.822, 15.989], [6.952, 5.918, 15.507], [8.535, 5.338, 16.868], [1.909, 5.315, 15.197], [3.372, 4.362, 15.313], [3.434, 2.888, 18.959], [8.261, 8.705, 14.178], [8.12, 6.548, 14.293], [4.029, 5.279, 12.557], [10.097, 8.728, 15.412]]}, "run_times": ["melt and quench of 2 cells with the learned potential PET-MAD, 64 runs (157 atoms): 2,881 to 5,072 s each on 4 vCPUs (AMD EPYC, Intel Xeon).", "r²SCAN relaxation, 128 runs (157 atoms): 194 to 1,286 s each on 16 vCPUs (AMD EPYC, Intel Xeon).", "HSE06 single point, 4 runs (157 atoms): 409 to 692 s each on 16 vCPUs (AMD EPYC)."]}